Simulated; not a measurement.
{"formula": "YNi2Ge2", "space_group": "I4/mmm", "property": "surface energy and work function", "of": {"face": "(1 0 1)", "terminations": ["Y, with Ni at 0.93 Å beneath it as cut", "Ni, with Ge at 0.45 Å beneath it as cut"]}, "method": {"name": "r²SCAN on a slab", "program": "dft", "known_error": "In our r²SCAN tests, work functions were 0.2 eV too low on average and up to 0.7 (37 faces of 16 crystals), and five elements' mean surface energies within 21% of measurement; compounds' are untested."}, "notes": ["The slab has no spin, so any moment that Ni would take up at the face is left out.", "The surface stress is rough: in our test on one face of a metal, it went from 0.8 to 1.9 N/m with the mesh and the thickness.", "The cut breaks 18.8 Y–Ge (3.12 Å), 18.8 Y–Ni (3.16 Å), 9.4 Ni–Ge (2.34 Å) and 9.4 Ni–Ni (2.86 Å) bonds per nm², for the two new faces together.", "The slab's two sides differ, so its energy and stress are their means, and any pair of numbers is in the order of the terminations.", "The slab is bare and stoichiometric. A learned potential (PET-OMat) chose its cut and starting positions, from which r²SCAN relaxed it, with its middle held. A reconstruction may have been missed, and no other thickness was tried."], "values": {"mean_surface_energy_J_per_m2": 1.64, "work_function_eV": [2.56, 4.84], "mean_tensile_surface_stress_averaged_over_directions_N_per_m": 0.7, "outer_atoms_move_out_from_slab_middle_A": [{"Y": -0.31}, {"Ni": -0.41}]}, "structure": {"cell": {"a": 4.042, "c": 9.736}, "sites": [["Y", "2a", 0, 0, 0], ["Ni", "4d", 0, 0.5, 0.25], ["Ge", "4e", 0, 0, 0.3703]], "relaxed_in": "r²SCAN", "starting_structure": "a calculated one from the Materials Project", "slab": {"atoms": 20, "thickness_A": 14.9, "surface_cell": {"a": 4.04, "b": 5.65, "gamma": 111.0}}}, "ground_state": {"method": "r²SCAN", "program": "dft", "energy_above_hull_meV_per_atom": 0, "magnetic_order": "none"}, "notes_on_the_results": {"notes": ["Another cut of this face gives 1.6 J/m²."]}, "run_times": {"this_property": ["The learned potential PET-OMat, first guess at the structure, which DFT may not use (5 atoms): 10 s on 4 vCPUs (AMD EPYC).", "The learned potential PET-OMat, screening and relaxations of candidate slabs, 3 runs (at most 112 atoms): from 30 s (1 face) to 2.0 min (12 faces) on 16 vCPUs (Intel Xeon), summing to 3.0 min.", "r²SCAN relaxation in a fixed cell, 4 runs (cell with vacuum): from 16 s (15 atoms, 81 k-points, 4 steps) to 72 s (40 atoms, 36 k-points, 6 steps) on 16 vCPUs (AMD EPYC), summing to 3.3 min.", "r²SCAN single point, 4 runs: from 26 s (10 atoms, 1,512 k-points) to 73 s (40 atoms, 84 k-points, cell with vacuum) on 16 vCPUs (AMD EPYC), summing to 3.9 min.", "r²SCAN single point, 4 runs: from 28 s (5 atoms, 14×14×14 k-mesh) to 1.9 min (15 atoms, 196 k-points, cell with vacuum) on 4 vCPUs, summing to 4.5 min.", "Together these used 3.0 vCPU-hours.", "These runs were for 4 cuts of its faces together."]}}